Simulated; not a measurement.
{"formula": "Rb3AuI2", "space_group": "Immm", "property": "refractive index and optical absorption", "method": {"name": "r²SCAN+rVV10 by independent particles, moved to HSE06's gap, without excitons, local fields, phonons or spin–orbit coupling", "program": "dft", "known_error": "In our tests on 54 crystals with direct gaps over 1.2 eV, it missed the refractive index measured below the gap by 3% on average, while Abbe numbers were about a quarter too high, and absorption near the edge was often only half the measured."}, "notes": ["If p, d or f levels of Au and I form a band edge, spin–orbit coupling mixes them, which can shrink the spread between polarisations.", "The onsets share the error of HSE06's gap. In our tests on 150 semiconductors to which it gave 1 to 4 eV, HSE06 missed the measured gap by 0.3 eV on average, and was up to about 1 eV too narrow in ionic ones.", "Coordinates of k are in the reciprocal axes of the conventional cell.", "The remaining notes are on the crystal's structure and ground state.", "In our tests on compounds of Rh, Ir, Pd, Pt or Au with oxygen or a halogen, the gap in r²SCAN+rVV10 was typically 30 to 50% narrower than HSE06's, which may itself be too wide."], "caution": "Some of these results are doubtful; see the notes after them.", "values": {"refractive_index_at_long_wavelengths": 1.83, "electronic_permittivity": 3.35, "refractive_index_at_589_nm": 1.91, "refractive_index_at_589_nm_by_polarisation": {"along a": 1.91, "along b": 1.91, "along c": 1.9}, "birefringence_at_long_wavelengths": 0.002, "birefringence_at_589_nm": 0.007, "abbe_number": 14, "onset_of_direct_absorption_at_1_per_μm_eV": 3.98, "onset_above_band_gap_eV": 0.03, "onset_of_direct_absorption_at_10_per_μm_eV": 4.02, "direct_absorption_at_589_nm_per_μm": 0, "efficiency_of_an_ideal_solar_cell_0.5_μm_thick_by_direct_absorption_percent": 0.0}, "structure": {"cell": {"a": 5.057, "b": 7.183, "c": 15.192}, "sites": [["Rb", "2a", 0, 0, 0], ["Rb", "4i", 0, 0, 0.3428], ["Au", "2d", 0.5, 0, 0.5], ["I", "4j", 0.5, 0, 0.1698]], "relaxed_in": "r²SCAN+rVV10", "starting_structure": "a calculated one, made by putting other elements into a structure from the Materials Project or the Crystallography Open Database and relaxing it with the learned potential PET-OMat"}, "ground_state": {"method": "r²SCAN+rVV10", "program": "dft", "energy_above_hull_meV_per_atom": 45, "magnetic_order": "none"}, "notes_on_the_results": {"notes": ["Every transition is moved up by 0.25 eV, which makes the least direct gap 3.98 eV, as in HSE06. The band gap in HSE06 is 3.95 eV, and without phonons nothing is absorbed between the two.", "The transition across r²SCAN+rVV10's least direct gap, at the zone-boundary point k = (0.5, 0.5, 0), is allowed: its Kane energy 2|p|²/m is 2.07 eV, as a mean over polarisations (6.1 along a, 0.15 along b and 0.00 along c).", "Some polarisation reaches 1 per μm at 3.98 eV, and at 4.12 eV all of them do, a spread of 0.14 eV. By axis, it is first reached at 3.98 eV along a, 4.09 eV along b and 4.12 eV along c.", "Up to 11 eV, the mean ε₂, smoothed by 0.1 eV, has peaks of 6.3 at 4.8 eV and 3.3 at 8.8 eV.", "Spin–orbit coupling, which is left out, narrows the least direct gap by 0.07 eV, and may move the onsets by as much."]}, "run_times": {"this_property": ["HSE06 single point with band energies (6 atoms, 32 k-points, bands at 3 k-points): 15 s on 16 vCPUs (Intel Xeon).", "r²SCAN+rVV10 single point with independent-particle optics (6 atoms, 64 k-points, 32-point k-mesh for the optics, 86 bands, k·p interpolation between the k-points): 40 s on 4 vCPUs (Intel Xeon).", "r²SCAN+rVV10 single point with independent-particle optics (6 atoms, 64 k-points, 1 k-point for the optics, 21 empty bands): 31 s on 4 vCPUs (Intel Xeon).", "Together these used 8.7 vCPU-minutes."]}}